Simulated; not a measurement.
{"formula": "LiCu2Al", "space_group": "P4/mmm", "property": "relaxed structure and formation energy", "method": {"name": "r²SCAN", "program": "dft", "known_error": "On alloys and other crystals with few anions or none in our tests, it missed measured formation enthalpies by 0.05 eV per atom and volumes by 1.5% on average. Its competing phases and elements may have used any of our builds. Put on one zero, their energies agreed within 0.13 meV per atom in nine of ten, but about one magnetic run in fifty ended in another state."}, "notes": ["A learned potential took the relaxation's first steps, and DFT finished it. No distortion of lower symmetry was looked for, except any that an order of spins or orbitals brings, so the crystal may be unstable against one.", "The hull is built from a list of measured and predicted phases of these elements, in the same method. Most of those were relaxed by a learned potential and then loosely by DFT, which in a few left the potential's cell as it was.", "In our tests the cohesive energies of 22 transition metals missed by 0.4 eV per atom on average, and a compound carries its elements' errors in proportion.", "The states at the Fermi level are averaged over about 0.1 eV.", "The formation energy is relative to bcc Li, fcc Cu and fcc Al."], "structure": {"cell": {"a": 4.166, "c": 2.865}, "sites": [["Li", "1a", 0, 0, 0], ["Cu", "2e", 0, 0.5, 0.5], ["Al", "1c", 0.5, 0.5, 0]], "relaxed_in": "r²SCAN", "before_relaxation": {"source": "a calculated one from the Alexandria database", "space_group": "P4/mmm", "cell": {"a": 4.263, "c": 2.83}, "sites": [["Li", "1a", 0, 0, 0], ["Cu", "2e", 0, 0.5, 0.5], ["Al", "1c", 0.5, 0.5, 0]]}}, "values": {"formation_energy_eV_per_atom": -0.191, "energy_above_hull_meV_per_atom": 19, "cohesive_energy_eV_per_atom": 3.43, "band_gap_eV": 0.0, "states_at_fermi_level_per_eV_per_atom": 0.26, "unenhanced_sommerfeld_coefficient_mJ_per_K2_per_mol_of_atoms": 0.6, "density_g_per_cm3": 5.38, "volume_Å3_per_atom": 12.43, "magnetic_order": "none", "dimensions_of_bonding": 3, "is_polar": false, "nearest_neighbours_Å": {"Cu–Al": 2.53, "Li–Cu": 2.53}, "neighbours": {"Li": "8 Cu at 2.53 Å, 2 Li at 2.87 Å and 4 Al at 2.95 Å", "Cu": "4 Li at 2.53 Å, 4 Al at 2.53 Å and 6 Cu (2 at 2.87 and 4 at 2.95 Å)", "Al": "8 Cu at 2.53 Å, 2 Al at 2.87 Å and 4 Li at 2.95 Å"}, "lowest_mixture_of_other_formulas": [{"formula": "Li4Cu6Al3", "space_group": "P6_3/mmc", "share_of_atoms": 0.464, "formation_energy_eV_per_atom": -0.188, "structure_is_from": "the Materials Project"}, {"formula": "Li2Cu7Al3", "space_group": "I4/mmm", "share_of_atoms": 0.429, "formation_energy_eV_per_atom": -0.2, "structure_is_from": "Alexandria"}, {"formula": "LiCuAl", "space_group": "P3m1", "share_of_atoms": 0.107, "formation_energy_eV_per_atom": -0.238, "structure_is_by_analogy": true}], "energy_above_that_mixture_meV_per_atom": 8}, "notes_on_the_results": {"notes": ["The crystal lies 19 meV per atom above another structure of this formula, one from the Materials Project in space group Fm-3m. That structure has a formation energy of −0.210 eV per atom and 12.4 Å³ per atom, and is listed with 4 atoms in its primitive cell. On its own mesh of k-points, that structure's gap is zero in r²SCAN.", "No lower state came from starting with parallel spins."]}, "run_times": {"relaxation_and_ground_state": ["The learned potential PET-MAD, first guess at the structure, which DFT may not use (4 atoms): 10 s on 4 vCPUs (AMD EPYC).", "r²SCAN single point, 4 runs (4 atoms): from 5 s to 7 s (both of those: 600 k-points, spin-polarised, light settings) on 4 vCPUs, summing to 23 s.", "r²SCAN relaxation (4 atoms, 784 k-points, 6 steps): 9 s on 4 vCPUs (AMD EPYC).", "r²SCAN relaxation (4 atoms, 4,096 k-points, 6 steps): 10 s on 16 vCPUs (Intel Xeon).", "r²SCAN single point with band energies (4 atoms, 882 k-points, bands at 375 k-points): 8 s on 4 vCPUs (AMD EPYC).", "Together these used 6.0 vCPU-minutes."]}}